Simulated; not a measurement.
{"formula": "Ga2TeSe2", "space_group": "I4_1md", "property": "surface energy and band edges", "of": {"face": "(1 0 1)", "terminations": ["half a plane of Ga, with Te at 0.75 Å beneath it as cut", "half a plane of Ga, with 3 Se at 1.50 Å beneath it as cut"]}, "method": {"name": "r²SCAN+rVV10 on a slab, with HSE06 for the band edges that are marked so", "program": "dft", "known_error": "In our tests on ten faces, ionisation energies were on average 0.4 eV off in HSE06 and 0.8 in r²SCAN, and up to 1.1 and 1.7 too low (MgO), and seven faces' affinities 0.3 and 0.4 eV off on average, and up to 0.9 and 1.2; the surface energy is untested."}, "notes": ["The band edges are the crystal's own, and leave out the face's states in the gap, which either side may hold.", "The cut leaves half of one plane on each side, and a face that ends in a whole plane can have very different values.", "The cut breaks 3.2 Ga–Se (2.41 to 2.46 Å) and 1.1 Ga–Te (2.57 Å) bonds per nm², for the two new faces together.", "The slab's two sides differ, so its energy and stress are their means, and any pair of numbers is in the order of the terminations.", "The slab is bare and stoichiometric. A learned potential (PET-OMat) chose its cut and starting positions, from which r²SCAN+rVV10 relaxed it, with its middle held. A reconstruction may have been missed.", "The remaining notes are on the crystal's structure and ground state.", "The gap in r²SCAN+rVV10 is typically 20 to 30% too narrow, by our tests.", "With spin–orbit coupling a gap in r²SCAN+rVV10 is usually too narrow, so it needn't be nearer the real one than the gap without."], "caution": "Some of these results are doubtful; see the notes after them.", "values": {"mean_surface_energy_J_per_m2": 0.6, "ionisation_energy_eV": [5.73, 5.41], "electron_affinity_eV": [3.71, 3.39], "ionisation_energy_hse06_eV": [6.09, 5.53], "electron_affinity_hse06_eV": [3.56, 3.0], "filled_surface_states_above_valence_top_eV": 0.61, "empty_surface_states_below_conduction_bottom_eV": 1.31, "mean_tensile_surface_stress_averaged_over_directions_N_per_m": 0.3, "outer_atoms_move_out_from_slab_middle_A": [{"Ga": -0.19}, {"Ga": -0.24}]}, "structure": {"cell": {"a": 7.279, "c": 10.672}, "sites": [["Ga", "8b", 0, 0.2252, 0], ["Te", "4a", 0, 0, 0.5994], ["Se", "8b", 0, 0.2497, 0.2256]], "relaxed_in": "r²SCAN+rVV10", "starting_structure": "a calculated one from the Materials Project", "slab": {"atoms": 80, "thickness_A": 24.1, "surface_cell": {"a": 7.41, "b": 12.69, "gamma": 91.2}}}, "ground_state": {"method": "r²SCAN+rVV10", "program": "dft", "energy_above_hull_meV_per_atom": 0, "magnetic_order": "none"}, "notes_on_the_results": {"notes": ["Relaxing forms new Te–Se bonds of 2.58 Å.", "It moves Ga atoms by up to 1.4 Å, so the values are of a face that has rearranged, and may no longer end as it was cut.", "The slab has a gap of at most 0.2 eV, because its faces have states of their own or charge passes between them. Moments or a larger reconstruction could widen the gap and lower the energy.", "The values leave out spin–orbit coupling, which takes the crystal's gap from 2.02 to 1.85 eV, and can move both band edges.", "Another cut of this face, which the learned potential puts about as low or lower, wasn't calculated to the end or failed a check."]}, "run_times": {"this_property": ["The learned potential PET-OMat, first guess at the structure, which DFT may not use (10 atoms): 10 s on 4 vCPUs (AMD EPYC).", "The learned potential PET-OMat, screening and relaxations of candidate slabs, 3 runs (at most 128 atoms): from 1.8 min (1 face) to 11 min (12 faces) on 16 vCPUs, summing to 15 min.", "r²SCAN+rVV10 single point, 7 runs: from 24 s (10 atoms, 45 k-points) to 4.4 min (10 atoms, 704 k-points) on 4 vCPUs, summing to 9.6 min.", "r²SCAN+rVV10 single point, 4 runs: from 94 s (80 atoms, 6 k-points, cell with vacuum) to 23 min (80 atoms, 40 k-points, cell with vacuum) on 16 vCPUs, summing to 35 min.", "r²SCAN+rVV10 relaxation in a fixed cell, 6 runs (cell with vacuum): from 2.6 min (60 atoms, 6 k-points, 8 steps) to 7.7 min (80 atoms, 15 k-points, 9 steps) on 16 vCPUs (AMD EPYC), summing to 28 min.", "r²SCAN+rVV10 single point, 12 runs: from 25 s (40 atoms, 9 k-points, cell with vacuum) to 6.3 min (80 atoms, 40 k-points, cell with vacuum) on 16 vCPUs (AMD EPYC), summing to 31 min.", "r²SCAN+rVV10 single point, 3 runs: from 17 s (10 atoms, 45 k-points) to 35 s (20 atoms, 30 k-points) on 4 vCPUs (AMD EPYC), summing to 81 s.", "r²SCAN+rVV10 single point with band energies, 2 runs (cell with vacuum): 73 s (40 atoms, 9 k-points, bands at 20 k-points) and 9.1 min (80 atoms, 40 k-points, bands at 17 k-points) on 16 vCPUs (AMD EPYC).", "r²SCAN+rVV10 single point with band energies (10 atoms, 75 k-points, bands at 1 k-point): 11 s on 4 vCPUs (AMD EPYC).", "HSE06 single point with band energies (10 atoms, 75 k-points, bands at 1 k-point): 30 s on 16 vCPUs (AMD EPYC).", "HSE06 single point, 3 runs (cell with vacuum): from 52 s (30 atoms, 4 k-points) to 12 min (60 atoms, 6 k-points) on 16 vCPUs (AMD EPYC), summing to 25 min.", "r²SCAN+rVV10 relaxation in a fixed cell (30 atoms, 9 k-points, cell with vacuum, 5 steps): 1.9 min on 4 vCPUs (AMD EPYC 9R45).", "r²SCAN+rVV10 relaxation in a fixed cell (40 atoms, 9 k-points, cell with vacuum, 6 steps): 51 s on 16 vCPUs (AMD EPYC).", "r²SCAN+rVV10 single point with band energies (10 atoms, 3×3×3 k-mesh, bands at 1 k-point): 5 s on 4 vCPUs (AMD EPYC 9R45).", "Together these used 39 vCPU-hours.", "These runs were for 5 cuts of its faces together."]}}